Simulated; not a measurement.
{"formula": "Hf4NS5", "space_group": "C2/m", "property": "Bader charges", "method": {"name": "r²SCAN, with Bader's analysis of the density", "program": "our DFT code", "known_error": "In our tests on over 100 crystals, our DFT code's and VASP's mean charges of an element differed by 0.01 e in the median, and by about 0.3 e at most, in perchlorates, where our DFT code's match a calculation with all the electrons."}, "notes": ["Sites are numbered by element in the order of the structure's list, and are given only where an element's atoms differ by 0.05 e or more.", "A Bader charge is not an oxidation state: in a salt it's usually smaller, and in an alloy it also counts how the atoms share the space.", "Our own script averages the atoms' charges, and gives any maximum of the density on a bond between two like atoms of a non-metal or metalloid to those atoms.", "Electrons between the atoms, as in an electride, count as an atom's unless the density has a maximum there.", "The values leave out spin–orbit coupling."], "structure": {"cell": {"a": 15.446, "b": 3.487, "c": 7.037, "beta": 102.9}, "sites": [["Hf", "4i", 0.1503, 0, 0.0786], ["Hf", "4i", 0.4994, 0, 0.2242], ["N", "2a", 0, 0, 0], ["S", "2c", 0, 0, 0.5], ["S", "4i", 0.3299, 0, 0.173], ["S", "4i", 0.3357, 0, 0.6641]], "relaxed_in": "r²SCAN", "starting_structure": "a calculated one from the Alexandria database"}, "values": {"mean_charges_e": {"Hf": 2.01, "N": -2.06, "S": -1.2}, "charges_of_unlike_sites_e": {"Hf1": 2.05, "Hf2": 1.96, "S1": -1.26, "S2": -1.24, "S3": -1.12}, "mean_basin_volumes_Å3": {"Hf": 12.3, "N": 13.6, "S": 24.4}}, "ground_state": {"method": "r²SCAN", "program": "our DFT code", "energy_above_hull_meV_per_atom": 89, "magnetic_order": "none"}, "run_times": {"this_property": ["Our DFT code, r²SCAN single point with Bader charges (10 atoms, 576 k-points): 19 s on 16 vCPUs (AMD EPYC)."]}}